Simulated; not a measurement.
{"formula": "CaY2Pd3Al3", "space_group": "Amm2", "property": "electric field gradients and quadrupole couplings", "method": {"name": "r²SCAN", "program": "our DFT code", "known_error": "In our tests on 74 crystals, 83 quadrupole couplings of various elements lay typically 10% from the measured ones, and within 25% four times in five, though small ones can be far off."}, "notes": ["The gradients are for atoms at rest. Vzz is the tensor's principal value of largest size. A coupling is the size of eQVzz/h, for the isotope's tabulated quadrupole moment Q (Stone, IAEA, INDC(NDS)-0833, 2021). A site's number counts its element's sites in the structure's order."], "caution": "Some of these results are doubtful; see the notes after them.", "values": {"sites": {"Ca": {"Vzz_1e21_V_per_m2": -0.6, "asymmetry": 0.75, "isotope": "43Ca", "quadrupole_coupling_size_MHz": 0.594, "highest_NQR_line_MHz": 0.12}, "Y": {"Vzz_1e21_V_per_m2": -4.09, "asymmetry": 0.78}, "Pd1": {"Vzz_1e21_V_per_m2": 2.26, "asymmetry": 0.08, "isotope": "105Pd", "quadrupole_coupling_size_MHz": 36.0, "highest_NQR_line_MHz": 10.8}, "Pd2": {"Vzz_1e21_V_per_m2": 15.1, "asymmetry": 0.13, "isotope": "105Pd", "quadrupole_coupling_size_MHz": 241, "highest_NQR_line_MHz": 72.0}, "Al1": {"Vzz_1e21_V_per_m2": -0.1, "asymmetry": 0.09, "Vzz_axis": "along b", "isotope": "27Al", "quadrupole_coupling_size_MHz": 0.371, "highest_NQR_line_MHz": 0.111}, "Al2": {"Vzz_1e21_V_per_m2": 0.71, "asymmetry": 0.59, "Vzz_axis": "at 89° to its shortest bond (to Pd)", "isotope": "27Al", "quadrupole_coupling_size_MHz": 2.51, "highest_NQR_line_MHz": 0.71}}}, "structure": {"cell": {"a": 4.03, "b": 12.396, "c": 7.197}, "sites": [["Ca", "2a", 0, 0, 0], ["Y", "4d", 0, 0.2085, 0.3766], ["Pd", "2a", 0, 0, 0.588], ["Pd", "4e", 0.5, 0.1687, 0.0884], ["Al", "2b", 0.5, 0, 0.3507], ["Al", "4e", 0.5, 0.1192, 0.7]], "relaxed_in": "r²SCAN", "starting_structure": "a calculated one, made by putting other elements into a structure from the Materials Project or the Crystallography Open Database and relaxing it with the learned potential PET-OMat"}, "ground_state": {"method": "r²SCAN", "program": "our DFT code", "energy_above_hull_meV_per_atom": 37, "magnetic_order": "none"}, "notes_on_the_results": {"notes": ["At Al1, a coarser mesh of k-points changes the gradient by 19%.", "By Löwdin's projections, Al1's p orbital along the axis of Vzz holds 0.82 electrons, and the two across it 0.78 each on average; Al2's p orbital along the axis of Vzz holds 0.79 electrons, and the two across it 0.79 each on average. These counts move charge from anions to cations, so they compare only between sites with like neighbours, and to about 0.03 electron. In our tests an imbalance of under 0.2 electron followed the gradient poorly.", "The gradient at Pd1 and Pd2 is what is left of large parts that cancel. In our repeats of gradients over 0.3 × 10²¹ V/m² that passed our other checks, our DFT code's and VASP's sizes differed by over a quarter at 3 of 36 sites of Pd and 12 of 55 of Pt.", "At Ca, Y, Pd1 and Pd2, a coarser mesh of k-points may change the gradient by up to a quarter, or by 0.04 × 10²¹ V/m² where it is small."]}, "run_times": {"this_property": ["Our DFT code, r²SCAN single point with electric field gradients, 2 runs (9 atoms): 17 s (1,092 k-points) and 31 s (2,448 k-points) on 16 vCPUs (AMD EPYC).", "Our DFT code, r²SCAN single point (9 atoms, 480 k-points): 43 s on 4 vCPUs (AMD EPYC).", "Together these used 16 vCPU-minutes."]}}